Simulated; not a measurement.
{"formula": "Sc2GaAl2", "space_group": "P4/mbm", "property": "Bader charges", "method": {"name": "r²SCAN, with Bader's analysis of the density", "program": "our DFT code", "known_error": "In our tests on over 100 crystals, our DFT code's and VASP's mean charges of an element differed by 0.01 e in the median, and by about 0.3 e at most, in perchlorates, where our DFT code's match a calculation with all the electrons."}, "notes": ["A Bader charge is not an oxidation state: in a salt it's usually smaller, and in an alloy it also counts how the atoms share the space.", "Our own script averages the atoms' charges, and gives any maximum of the density on a bond between two like atoms of a non-metal or metalloid to those atoms.", "Electrons between the atoms, as in an electride, count as an atom's unless the density has a maximum there."], "values": {"mean_charges_e": {"Sc": 1.39, "Ga": -1.75, "Al": -0.51}, "mean_basin_volumes_Å3": {"Sc": 12.9, "Ga": 29.1, "Al": 20.4}}, "structure": {"cell": {"a": 6.641, "c": 4.338}, "sites": [["Sc", "4g", 0.1662, 0.6662, 0], ["Ga", "2b", 0, 0, 0.5], ["Al", "4h", 0.3643, 0.8643, 0.5]], "relaxed_in": "r²SCAN", "starting_structure": "a calculated one from the Alexandria database"}, "ground_state": {"method": "r²SCAN", "program": "our DFT code", "energy_above_hull_meV_per_atom": 109, "magnetic_order": "none"}, "notes_on_the_results": {"notes": ["The remaining notes are on the crystal's structure and ground state.", "Another structure of this formula, one from Alexandria in space group Amm2, lies 71 meV per atom below the crystal."]}, "run_times": {"this_property": ["Our DFT code, r²SCAN single point with Bader charges (10 atoms, 448 k-points): 20 s on 4 vCPUs (Intel Xeon)."]}}